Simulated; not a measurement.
{"formula": "Ca2MgZn3Al4", "space_group": "P-4m2", "property": "orbital make-up of the electronic states", "method": {"name": "r²SCAN, with Löwdin's projections of the states", "program": "our DFT code", "known_error": "In our tests on 61 crystals, our DFT code and VASP agreed within 0.05 eV on a centre and 1 point on a share nine times in ten, but another choice of orbitals often changes a share by 10 to 60% of itself, and typically moves a centre by 0.1 eV, or by 0.3 for an early metal's d and 0.7 for a metal's p."}, "notes": ["Our DFT code projects the states on free atoms' orbitals, made orthogonal by Löwdin's method, and our own script averages over energy, so counts and shares are approximate.", "A shell's centre is the mean energy of the middle 80% of its filled states, over all its element's atoms, and its marks are the means around their 10% and 90% points. Its count includes its share of the bonds, so a formally empty shell has one too.", "In our tests against measurement (in arXiv:1505.05245 and arXiv:2007.11150), r²SCAN put the d states of Zn and Cd 1.6 to 3.2 eV too high.", "Energies are from the Fermi level, and states are counted down to −17 eV. A shell may have gaps between its marks, so its centre is a mean and needn't be a level. Weight in a distant band can pull a mark far out, and the centre too.", "Densities of states are of both spins, and are converged to about 5%, except beside narrow peaks and in dips. Those at the Fermi level are averaged over about 0.1 eV, so beside a steep edge they take in its tail.", "The rest of the states lies in shells that aren't named, such as most elements' outer s, or in no orbital, as between the atoms. Most metals' empty p shells aren't projected on, so their neighbours' counts and shares take in part of that weight.", "The empty d shell of Ca is projected on for the shares, and not for the counts.", "The d shell of Ca is wide enough to take in part of the neighbours' states, so its weight at the Fermi level can be too high."], "values": {"filled_shells": {"Zn 3d": {"electrons_per_atom": 9.9, "centre_eV": -7.49, "lower_mark_eV": -7.7, "upper_mark_eV": -7.2}, "Al 3p": {"electrons_per_atom": 3.1, "centre_eV": -2.38, "lower_mark_eV": -6.4, "upper_mark_eV": -0.4}}, "states_at_the_fermi_level_per_eV_per_atom": 0.37, "mean_states_per_eV_per_atom_in_ranges_from_the_fermi_level": {"−1.5 to 0 eV": 0.46, "−0.3 to 0 eV": 0.41, "0 to 0.3 eV": 0.3, "0 to 1.5 eV": 0.28}, "shares_at_the_fermi_level_percent": {"Al 3p": 62, "Ca 3d": 18, "Zn 3d": 1, "the rest": 19}, "states_at_the_fermi_level_per_eV_per_atom_of_its_element": {"Ca 3d": 0.34, "Zn 3d": 0.012, "Al 3p": 0.57}}, "structure": {"cell": {"a": 4.144, "c": 11.733}, "sites": [["Ca", "2g", 0, 0.5, 0.2648], ["Mg", "1a", 0, 0, 0], ["Zn", "1b", 0.5, 0.5, 0], ["Zn", "2g", 0, 0.5, 0.6352], ["Al", "1c", 0.5, 0.5, 0.5], ["Al", "1d", 0, 0, 0.5], ["Al", "2g", 0, 0.5, 0.8492]], "relaxed_in": "r²SCAN", "starting_structure": "a calculated one from the Alexandria database"}, "ground_state": {"method": "r²SCAN", "program": "our DFT code", "energy_above_hull_meV_per_atom": 58, "magnetic_order": "none"}, "notes_on_the_results": {"notes": ["Within 1.5 eV of the Fermi level the density of states, per eV and atom and averaged over about 0.1 eV, is highest (0.53) at −1.05 eV. It stays above half of that from −2.93 to +0.38 eV, which reaches beyond those 1.5 eV. Within 1.5 eV of the Fermi level it is lowest (0.18) at +0.75 eV."]}, "run_times": {"this_property": ["Our DFT code, r²SCAN single point with density of states, 2 runs (10 atoms, 243 k-points, 1,536-point k-mesh for the density of states): 12 to 23 s each on 16 vCPUs (AMD EPYC).", "Of these, the runs added for the analysis of the shells (methods run: r²SCAN) used 3.2 vCPU-minutes.", "Of these, the runs added for the analysis of the Fermi level (methods run: r²SCAN) used 6.1 vCPU-minutes.", "A calculation may also rest on runs that weren't added for it."]}}